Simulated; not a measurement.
{"formula": "BaIn2O4", "space_group": "P2_1/c", "property": "relaxed structure and ground state", "method": {"name": "vdW-DF-cx", "program": "VASP 6.6.1", "in_general": "The crystal is relaxed with density functional theory in VASP, a plane-wave PAW code, using vdW-DF-cx, a nonlocal van der Waals functional, with spin. DFT starts from a learned potential's guess (PET-MAD or PET-OMat) where that lies near the starting structure, and from the starting structure too where the guess goes far. A few collinear magnetic orders are tried wherever a moment survives, and the relaxation keeps the starting symmetry unless such an order lowers it. All this is at 0 K, for perfectly ordered crystals, without zero-point energy, spin–orbit coupling or a Hubbard U. VASP gives the energies, forces and stresses, and our own optimiser moves the atoms and the cell, with the stress corrected for the finite cutoff."}, "structure": {"cell": {"a": 10.4, "b": 5.846, "c": 14.443, "beta": 109.84}, "sites": [["Ba", "4e", 0.0803, 0.2444, 0.4392], ["Ba", "4e", 0.245, 0.7444, 0.3084], ["In", "4e", 0.0821, 0.2445, 0.1866], ["In", "4e", 0.2724, 0.7474, 0.5691], ["In", "4e", 0.3788, 0.2443, 0.692], ["In", "4e", 0.4444, 0.2454, 0.4449], ["O", "4e", 0.0099, 0.023, 0.2707], ["O", "4e", 0.0907, 0.6908, 0.4459], ["O", "4e", 0.1879, 0.0415, 0.6134], ["O", "4e", 0.215, 0.5071, 0.6548], ["O", "4e", 0.2815, 0.1977, 0.8163], ["O", "4e", 0.3659, 0.577, 0.9782], ["O", "4e", 0.4191, 0.0543, 0.0654], ["O", "4e", 0.4631, 0.5976, 0.1896]], "relaxed_in": "vdW-DF-cx", "starting_structure": "a calculated one from the Materials Project", "before_relaxation": {"space_group": "P2_1/c", "cell": {"a": 10.577, "b": 5.93, "c": 14.674, "beta": 109.97}, "sites": [["Ba", "4e", 0.0797, 0.2437, 0.4388], ["Ba", "4e", 0.2447, 0.7424, 0.3093], ["In", "4e", 0.0822, 0.2426, 0.1863], ["In", "4e", 0.2733, 0.7492, 0.5704], ["In", "4e", 0.3788, 0.2457, 0.6939], ["In", "4e", 0.4443, 0.2461, 0.4468], ["O", "4e", 0.0093, 0.0172, 0.2682], ["O", "4e", 0.0907, 0.6934, 0.4469], ["O", "4e", 0.1883, 0.0432, 0.6146], ["O", "4e", 0.2167, 0.5073, 0.6556], ["O", "4e", 0.2835, 0.2016, 0.8177], ["O", "4e", 0.3674, 0.5788, 0.9798], ["O", "4e", 0.4186, 0.0523, 0.0652], ["O", "4e", 0.4602, 0.5962, 0.1917]]}}, "values": {"volume_Å3_per_atom": 14.75, "density_g_per_cm3": 6.93, "formation_energy_eV_per_atom": -2.017, "band_gap_eV": 1.36, "least_direct_gap_eV": 1.36, "magnetic_order": "none"}, "notes_on_the_results": {"notes": ["Relaxed BaIn₂O₄: space group P2_1/c, 56 atoms in the primitive cell, 14.75 Å³ per atom, 6.93 g/cm³", "Neighbours: Ba1 has 11 O at 2.61 to 3.40 Å [1 more O at 3.57 Å]. Ba2 has 9 O at 2.57 to 3.39 Å [1 more O at 3.53 Å]. In1 has 6 O at 2.08 to 2.30 Å [InO₆ octahedron, uneven bonds, angles 79 to 96°]. In2 has 6 O at 2.09 to 2.34 Å [InO₆ octahedron, uneven bonds, angles 78 to 105°]. In3 and In4 have 6 O at 2.07 to 2.59 Å. O1 has 2 In at 2.08 and 2.09 Å (162° apart) and 4 Ba (3 at 2.63 to 2.83 and 1 at 3.28 Å). O2 has 2 In at 2.14 and 2.16 Å (162° apart) and 4 Ba at 2.61 to 3.24 Å. O3 and O4 have 3 In at 2.09 to 2.26 Å and 3 Ba (1 at 2.58 to 2.66 and 2 at 3.12 to 3.33 Å). O5 has 3 In (1 at 2.07, 1 at 2.30 and 1 at 2.36 Å) and 3 Ba (1 at 2.61, 1 at 3.19 and 1 at 3.28 Å). O6 has 3 In (1 at 2.14, 1 at 2.15 and 1 at 2.17 Å) and 2 Ba at 2.57 and 3.40 Å. O7 has 4 In (1 at 2.19, 2 at 2.33 and 1 at 2.34 Å). O8 has 4 In at 2.14 to 2.59 Å and 1 Ba at 3.39 Å. The shortest In–In distance is 3.02 Å and Ba–In 3.43 Å.", "Formation energy: −2.017 eV per atom, from bcc Ba (space group Im-3m), tetragonal In (space group I4/mmm) and O₂ molecules.", "Magnetism: no moments survive from a start with parallel spins.", "Band gap (vdW-DF-cx): 1.36 eV, direct, at Γ."]}, "run_times": {"this_calculation": ["The learned potential PET-MAD, first guess at the structure, which DFT may not use (56 atoms): 16 s on 4 vCPUs (Intel Xeon).", "VASP, vdW-DF-cx single point, 2 runs (56 atoms): 21 min (8 k-points, spin-polarised, light settings) and 36 min (30 k-points) on 32 vCPUs.", "The learned potential PET-OMat, finite-difference Hessian to precondition DFT's relaxation (56 atoms): 18 s on 4 vCPUs (AMD EPYC).", "VASP, vdW-DF-cx relaxation (56 atoms, 8 k-points, 3 steps): 70 min on 32 vCPUs (Intel Xeon).", "VASP, vdW-DF-cx single point with band energies (56 atoms, 12 k-points, bands at 58 k-points): 76 min on 32 vCPUs (AMD EPYC).", "Together these used 108 vCPU-hours."]}}